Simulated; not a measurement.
{"formula": "Sc2Zr", "space_group": "R32", "property": "magnetic ordering temperature, exchange couplings and magnons", "method": {"name": "r²SCAN linear response, with a classical Monte Carlo", "program": "The DFT code and UppASD 6.0.2"}, "notes": ["The spins are turned slightly, with all the electrons free to relax, and the energy is mapped on E = −Σ J e·e over pairs of unit vectors, so a positive J favours parallel spins.", "The Curie–Weiss temperature is much rougher than an ordering temperature, and can have the wrong sign where couplings compete.", "A coupling's neighbours are the number of such pairs that an atom of its first site has, on average.", "An element's sites are numbered as they come in the structure."], "caution": "Some of these results are doubtful; see the notes after them.", "values": {"curie_temperature_K": 78, "mean_field_temperature_K": 96, "curie_weiss_temperature_K": 44, "model_keeps_the_order": true, "magnon_bandwidth_meV": 250, "mean_spins_with_what_they_induce_μB": {"Sc1": 0.39, "Sc2": 0.31, "Zr": 0.23}, "chief_couplings": [{"pair": "Sc2–Zr", "distance_Å": 3.19, "neighbours": 2, "spins": "opposed", "J_meV": -1.57}, {"pair": "Sc2–Zr", "distance_Å": 3.22, "neighbours": 2, "spins": "opposed", "J_meV": -1.03}, {"pair": "Sc1–Sc2", "distance_Å": 3.22, "neighbours": 6, "spins": "parallel", "J_meV": 2.44}, {"pair": "Sc2–Sc2", "distance_Å": 3.24, "neighbours": 2, "spins": "parallel", "J_meV": 1.26}, {"pair": "Sc2–Sc2", "distance_Å": 3.31, "neighbours": 4, "spins": "parallel", "J_meV": 1.4}, {"pair": "Sc1–Zr", "distance_Å": 3.29, "neighbours": 6, "spins": "opposed", "J_meV": -1.69}, {"pair": "Sc1–Zr", "distance_Å": 5.14, "neighbours": 2, "spins": "opposed", "J_meV": -1.37}, {"pair": "Zr–Zr", "distance_Å": 3.29, "neighbours": 3, "spins": "parallel", "J_meV": -1.18}]}, "structure": {"cell": {"a": 5.693, "c": 15.522}, "sites": [["Sc", "3a", 0, 0, 0], ["Sc", "9e", 0.6715, 0, 0.5], ["Zr", "6c", 0, 0, 0.3312]], "relaxed_in": "r²SCAN", "starting_structure": "a calculated one from the Alexandria database"}, "ground_state": {"method": "r²SCAN", "program": "dft", "energy_above_hull_meV_per_atom": 20, "magnetic_order": "ferrimagnetic"}, "notes_on_the_results": {"notes": ["In this calculation it is a metal.", "All of one atom's couplings add up to: Sc1 +41.9, Sc2 +21.6, Zr +8.12 meV. In such a sum each counts as positive where it favours this order. The model fades them out between 12 and 24 Å, and each sum is of the faded ones, though the chief couplings are given whole. Couplings that aren't listed change these sums markedly. In the model, parallel spins lie 6.8 meV per spin above this order, with the structure held.", "In the model this order is stable against every small turn, so no spiral, canting or other order lies lower.", "Near its ordering temperature its more weakly coupled spins have lost most of their order, which loosens the ties among the rest. So that temperature is from a second Monte Carlo, on a larger sample that is shaped for the stiffness left there. It is only an estimate, and may be the temperature at which the order spreads across one of that sample's layers. Moments this small change their size as they turn, which the model leaves out, so the temperatures may be wrong by a factor of two or more. Couplings that oppose this order cancel 42% of those that favour it. The Monte Carlo's figure is sensitive to errors in that share. In a ferrimagnet the Curie–Weiss temperature describes only the susceptibility far above the transition, and says little about the transition itself.", "The magnons are from linear spin-wave theory without anisotropy, and the stiffness D of ħω = Dq² is 476 meV Å², the geometric mean of three principal values that run from 310 to 590. That is an exchange stiffness A of 1.1 pJ/m. But the long waves depend too much on distant couplings for that to be given as a value. The higher magnons would be broadened by the electrons' spin flips. The model holds these small moments at a fixed size, so its magnons may be far off.", "The response is on a k-mesh of 729 points, with a smearing of 0.1 eV.", "A metal's distant couplings converge slowly. In our test on 142 metals of up to 16 atoms, by the force theorem, a k-mesh 1.5 times as fine, with the couplings faded out by 36 Å, changed the mean-field temperature by a median 1%. It changed those stiffnesses and magnon speeds that we would give as values by a median 3%, and one in ten by over 14%, and it reversed the order's stability against small turns in 9 of the metals.", "The remaining notes are on the crystal's structure and ground state.", "Another structure of this formula, one from the Materials Project in space group C2/m, lies 15 meV per atom below the crystal.", "DFT often gives a metal weak moments that the real one lacks, so this one's may not be real."]}, "run_times": {"this_property": ["r²SCAN single point (6 atoms, 100 k-points, spin-polarised, light settings): 26 s on 4 vCPUs (Intel Xeon).", "r²SCAN single point with exchange couplings (6 atoms, 9×9×9 k-mesh, spin-polarised): 16 min on 16 vCPUs (Intel Xeon).", "UppASD, classical Heisenberg Monte Carlo temperature scan with the model's ground state and spin waves (6 spins and 7,326 couplings per cell, supercells of some thousands of spins): 6.1 min on 4 vCPUs (AMD EPYC).", "UppASD, classical Heisenberg Monte Carlo temperature scan on a larger sample (a supercell of some tens of thousands of spins): 15 min on 16 vCPUs (AMD EPYC).", "Together these used 8.6 vCPU-hours."]}}